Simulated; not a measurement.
{"series": "Knocking Cu, kicked with any ligands of its own, off bare Cu(111), along the normal, after a modification (1 in the cell, or 1.5 per nm²)", "what_changes": "the modifier, and with it the site", "about": "These values are gathered from the members' own records, and the series may have further members that aren't given here. A pair of members is compared in the methods that have both. The methods disagree on it if two put it in opposite orders, each by more than any stated margin, and it's otherwise too close to tell if one is within that margin. Signs are counted likewise. A percentage is null where the mean size is within the margin. Agreement between methods doesn't show that they're right.", "quantities": [{"quantity": "the least kick that takes it off, in eV", "methods_and_checks": ["Molecular dynamics in r²SCAN in VASP, on few k-points, with each threshold found to within 3%. Where surfaces are compared, each has one site, chosen for its few bonds to the host, and beside a foreign atom if any is. It needn't be the easiest site. A group's atoms all get the same velocity, and the threshold for a recoil of just one of them could be quite different. A sample was searched again in other functionals. Three thresholds in r²SCAN were checked against electron-beam damage. A threshold's largest part is the energy to free an atom, which was checked by 24 elements' cohesive energies, without zero-point or spin–orbit terms. In r²SCAN those are a mean of 0.36 eV (6%) off, and the differences between elements 0.51 eV (25%), of which 94% have the right sign. The three thresholds meet the marks that were set beforehand, but those differences miss theirs, of 20%, so a comparison between elemental solids is rough."], "members": [{"member": "added F: Cu from atom 48, with 10 bonds to Cu and F", "note": "It probably has to squeeze past another atom. Its own record lists doubts.", "r²SCAN": 5.69}, {"member": "added H: Cu from atom 48, with 10 bonds to Cu and H", "note": "CuH leaves.", "r²SCAN": 4.72}, {"member": "added O: Cu from atom 50, with 10 bonds to Cu and O", "note": "It probably has to squeeze past another atom.", "r²SCAN": 6.08}]}, {"quantity": "the frozen removal energy, in eV", "methods_and_checks": ["In VASP, on few k-points. The energy to take the kicked atoms far away with every atom frozen, theirs and the slab's, as single points on the r²SCAN structure. The slab and the free atoms are each neutral, and each the lowest that a few starting spins led to. The other methods start from r²SCAN's electronic states, and only rVV10 has long-range dispersion. Nothing relaxes, so it's more than a desorption energy. It can't be measured."], "members": [{"member": "added F: Cu from atom 48, with 10 bonds to Cu and F", "note": "Its own record lists doubts.", "r²SCAN": 4.58, "r²SCAN+rVV10": 4.86, "PBEsol": 4.81, "RPBE": 3.31}, {"member": "added H: Cu from atom 48, with 10 bonds to Cu and H", "r²SCAN": 4.82, "r²SCAN+rVV10": 5.09, "PBEsol": 5.09, "RPBE": 3.64}, {"member": "added O: Cu from atom 50, with 10 bonds to Cu and O", "r²SCAN": 5.18, "r²SCAN+rVV10": 5.47, "PBEsol": 5.41, "RPBE": 3.86}], "agreement": {"margin": 0.1, "all methods": {"on_each_member's_sign": {"agree": 3, "disagree": 0}, "on_each_pair's_order": {"agree": 3, "disagree": 0}}, "r²SCAN+rVV10 against r²SCAN": {"on_each_member's_sign": {"agree": 3, "disagree": 0}, "on_each_pair's_order": {"agree": 3, "disagree": 0}, "mean_difference": 0.28, "mean_absolute_difference_as_percent_of_the_mean_size": 5.8, "mean_absolute_difference_in_changes_between_members_as_percent_of_their_mean_size": 3.3}, "PBEsol against r²SCAN": {"on_each_member's_sign": {"agree": 3, "disagree": 0}, "on_each_pair's_order": {"agree": 3, "disagree": 0}, "mean_difference": 0.243, "mean_absolute_difference_as_percent_of_the_mean_size": 5.0, "mean_absolute_difference_in_changes_between_members_as_percent_of_their_mean_size": 6.7}, "RPBE against r²SCAN": {"on_each_member's_sign": {"agree": 3, "disagree": 0}, "on_each_pair's_order": {"agree": 3, "disagree": 0}, "mean_difference": -1.26, "mean_absolute_difference_as_percent_of_the_mean_size": 25.9, "mean_absolute_difference_in_changes_between_members_as_percent_of_their_mean_size": 23.3}}}]}